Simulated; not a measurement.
{"formula": "NpHCl2", "space_group": "P6_3/mmc", "property": "band gap", "method": {"name": "HSE06, without phonons or spin–orbit coupling", "program": "dft", "known_error": "We have no test on such magnets, and in our tests on four magnetic dioxides of actinides HSE06 missed the measured gap by 0.3 eV on average."}, "notes": ["Whether the gap is direct is judged in the zone of the magnetic cell, which is twice as large as the crystal's primitive cell and folds its bands.", "Spin–orbit coupling, which is left out, splits a partly filled f shell, and may change this gap markedly.", "The remaining notes are on the crystal's structure and ground state.", "A partly filled 5f shell has several states in r²SCAN, and a calculation can end in one that is up to 0.1 eV per atom above the lowest, with another gap and another ranking of the magnetic orders.", "The ground state's moments on neptunium are the spins alone, without the orbital moments that spin–orbit coupling brings. The real moments on neptunium, and their order, may be quite different, or they may vanish.", "r²SCAN puts the filled 5f levels of neptunium too high and the empty ones too low, so the real gap may be much wider than r²SCAN's, as it was by 1.5 to 2 eV in our tests of three dioxides.", "r²SCAN+rVV10 can choose the wrong magnetic order, or give one to a crystal that really has none."], "caution": "The crystal's structure or ground state is in some doubt; see the notes after the results.", "structure": {"cell": {"a": 3.897, "c": 12.899}, "sites": [["Np", "2b", 0, 0, 0.25], ["H", "2c", "1/3", "2/3", 0.25], ["Cl", "4f", "1/3", "2/3", 0.6117]], "relaxed_in": "r²SCAN+rVV10", "starting_structure": "a calculated one from the Alexandria database"}, "values": {"band_gap_eV": 3.47, "gap_type": "direct", "least_direct_gap_eV": 3.47, "band_gap_with_spin_orbit_eV": null}, "ground_state": {"method": "r²SCAN+rVV10", "program": "dft", "energy_above_hull_meV_per_atom": 9, "band_gap_eV": 1.73, "band_gap_with_spin_orbit_eV": 1.52, "magnetic_order": "antiferromagnetic"}, "notes_on_the_results": {"notes": ["HSE06 with spin–orbit coupling isn't set up here for magnets. The change that the coupling makes in r²SCAN+rVV10 would leave a gap of 3.26 eV, but what it does to this partly filled shell there needn't hold in HSE06.", "The remaining notes are on the crystal's structure and ground state.", "In its magnetic order, a distortion shifts atoms by up to 0.04 Å, which is averaged out in the structure that is given."]}, "run_times": {"this_property": ["HSE06 single point with band energies, 2 runs (16 atoms, 36 k-points, bands at 4 k-points, spin-polarised): 11 to 13 min each on 16 vCPUs.", "PBEsol+U single point, 2 runs (16 atoms, 15 k-points, spin-polarised): 30 s to 3.9 min each on 4 vCPUs (Intel Xeon).", "PBEsol+U search for the lowest filling of the orbitals (16 atoms, 15 k-points, spin-polarised, light settings): 12 min on 4 vCPUs (Intel Xeon).", "Together these used 7.5 vCPU-hours."]}}